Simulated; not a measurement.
{"material": "Zn0.67Mg0.33O with Y on 8.33% of the cation sites and compensating vacancies on 4.17% of the cation sites, stress-free", "series": ["Zn0.67Mg0.33O with 4 X on cation sites and 2 cation vacancies, in a cell of 48 formula units, stress-free: the element X changes", "Zn0.67Mg0.33O with 2n Y on cation sites and n cation vacancies, in a cell of 48 formula units, stress-free: the number n changes"], "method": "Plane-wave PAW DFT in our DFT code, with static nuclei, in a neutral periodic cell of 48 formula units, Zn26Mg16Y4O48. Structures were searched with the learned potential PET-MAD, which also proposed the steps, and relaxed on r²SCAN+rVV10's forces at the k-point (¼, ¼, ¼). Values in r²SCAN, PBEsol and LDA are each relaxed again in that functional, on its own lattice, and HSE06's are single points on the r²SCAN+rVV10 structures. Energies, gaps and charges are taken on four k-points that include Γ, after a search for lower electronic states, which also tries spin in the main method, and in the others if the gap is narrow. A gap is between the last filled and the first empty level there, a defect's included. The smooth cutoff is centred at 570 eV, or 510 eV in HSE06. The cell's size and c/a are free, and it keeps its hexagonal or cubic shape. The cations are in one fixed quasi-random arrangement. Coordinations are Hoppe's effective ones, with their weighted bond lengths. PET-MAD tried each compensating vacancy or guest anion on each site in turn, separately in each stress-free phase. The layered structure is the wurtzite's own cell, relaxed with each column's mean buckling held at zero, so it needn't be a minimum. Rock salt and zinc blende have a quasi-random arrangement of their own. Two cells' levels are lined up by the mean electrostatic potential at their O atoms. There is no vibrational, surface or interface energy.", "known_errors": ["The checks against measurements give mean differences, for r²SCAN+rVV10 unless another method is named. Our marks were set beforehand. A value's is in brackets, and changes between compositions or stresses have to be within 50% of their size, with 80% going the right way.", "The lattice constant a, against AlScN and GaScN films: 0.8% off on 13 values (mark 1%); the changes are 31% off; 9 of 9 go the right way. This met our marks.", "The ratio c/a, against AlScN, AlBN, GaScN and ZnMgO films: 0.9% off on 20 values (mark 1.5%); the changes are 33% off; 12 of 12 go the right way. This met our marks.", "The HSE06 gap, against AlScN, AlBN, AlYN and ZnMgO films: 12% off on 13 values (mark 10%); the changes are 39% off; 7 of 8 go the right way. This missed our marks.", "The dopant's share past which rock salt is lower than wurtzite, against where it first appears in films: 33% off on 4 values (mark 25%). This missed our marks. It's 49% against 35 to 40% in AlScN, 37% against 58% in ZnMgO, and 19% against 30% in AlCrN.", "Other dopants weren't checked, nor the effects of vacancies or strain.", "VASP's r²SCAN+rVV10 differs by 1% on 7 energies (of 339 meV per formula unit on average).", "In undoped crystals, on 33 energies (of 350 meV per formula unit on average), the differences from the RPA are 3% for r²SCAN+rVV10, 5% for r²SCAN, 9% for PBEsol, 6% for LDA and 4% for HSE06.", "A doped cell's stress-free phases are searched twice, the second time harder. So a lower form may remain.", "Another quasi-random arrangement of the dopants changed 36 energies between phases by 5% on average, and 27 meV per formula unit at most."], "energy_over_the_wurtzite_phase_meV_per_formula_unit": {"layered hexagonal (held flat)": {"r²SCAN+rVV10": 39.9, "r²SCAN": 49.2, "PBEsol": 48.0, "LDA": 43.3, "HSE06": 58.7, "methods_agree_on_the_sign": "yes"}, "rock salt": {"r²SCAN+rVV10": -40.3, "r²SCAN": 2.4, "PBEsol": 1.8, "LDA": -19.6, "HSE06": 43.5, "methods_agree_on_the_sign": "no"}, "zinc blende": {"r²SCAN+rVV10": 29.4, "r²SCAN": 29.0, "PBEsol": 24.9, "LDA": 25.3, "HSE06": 32.3, "methods_agree_on_the_sign": "yes"}}, "lowest_of_these": {"r²SCAN+rVV10": "rock salt", "r²SCAN": "wurtzite", "PBEsol": "wurtzite or rock salt (within 2 meV)", "LDA": "rock salt", "HSE06": "wurtzite"}, "changes": {"from": "ZnO with Mg on 33.3% of the cation sites, stress-free", "the layered hexagonal (held flat) phase's energy over the wurtzite phase's, in meV per formula unit": {"r²SCAN+rVV10": -2.3, "r²SCAN": -4.5, "PBEsol": -7.3, "LDA": -6.6, "HSE06": -8.7, "methods_agree_on_the_sign": "yes"}, "the rock salt phase's energy over the wurtzite phase's, in meV per formula unit": {"r²SCAN+rVV10": -55.8, "r²SCAN": -62.6, "PBEsol": -71.1, "LDA": -70.4, "HSE06": -73.1, "methods_agree_on_the_sign": "yes"}, "the zinc blende phase's energy over the wurtzite phase's, in meV per formula unit": {"r²SCAN+rVV10": 1.0, "r²SCAN": 0.2, "PBEsol": 0.3, "LDA": 1.5, "HSE06": -1.3, "methods_agree_on_the_sign": "too close to tell"}, "the wurtzite phase's gap, in eV": {"r²SCAN+rVV10": -0.03, "r²SCAN": -0.07, "PBEsol": -0.04, "LDA": -0.01, "HSE06": -0.17, "methods_agree_on_the_sign": "too close to tell"}, "the wurtzite phase's last filled and first empty levels, in eV": {"HSE06": [0.19, 0.02]}}, "phases": {"wurtzite": {"search": "PET-MAD relaxed 191 starts, of which 176 kept this phase, and r²SCAN+rVV10 refined 13.", "r²SCAN+rVV10": {"a_A": 3.266, "c_A": 5.166, "c_over_a": 1.582, "mean_u": 0.384, "least_and_most_buckling_of_a_column_A": [0.48, 0.69], "volume_per_cation_site_A3": 23.85, "by_element": {"Zn": {"coordination": 4.0, "bond_A": 1.973, "bader_charge_e": 1.27}, "Mg": {"coordination": 4.0, "bond_A": 1.968, "bader_charge_e": 1.73}, "Y": {"coordination": 4.6, "bond_A": 2.203, "bader_charge_e": 2.17}, "O": {"coordination": 3.8, "bond_A": 1.981, "bader_charge_e": -1.45}}}, "r²SCAN": {"a_A": 3.274, "c_A": 5.185}, "PBEsol": {"a_A": 3.271, "c_A": 5.183}, "LDA": {"a_A": 3.232, "c_A": 5.118}, "gap_eV": {"r²SCAN+rVV10": 2.0, "r²SCAN": 2.0, "PBEsol": 1.44, "LDA": 1.58, "HSE06": 3.17}, "lowest_sites_found": [{"what": "cation vacancy", "bonded_sites": ["O", "O", "O", "O"], "nearest_dopant_A": 3.3, "nearest_vacancy_A": 3.3}, {"what": "cation vacancy", "bonded_sites": ["O", "O", "O", "O"], "nearest_dopant_A": 3.2, "nearest_vacancy_A": 3.3}]}, "layered hexagonal (held flat)": {"r²SCAN+rVV10": {"a_A": 3.486, "c_A": 4.339, "c_over_a": 1.245, "mean_u": 0.5, "least_and_most_buckling_of_a_column_A": [0.0, 0.0], "volume_per_cation_site_A3": 22.83, "by_element": {"Zn": {"coordination": 4.6, "bond_A": 2.042, "bader_charge_e": 1.3}, "Mg": {"coordination": 4.7, "bond_A": 2.03, "bader_charge_e": 1.74}, "Y": {"coordination": 4.4, "bond_A": 2.171, "bader_charge_e": 2.15}, "O": {"coordination": 4.5, "bond_A": 2.047, "bader_charge_e": -1.46}}}, "r²SCAN": {"a_A": 3.495, "c_A": 4.355}, "PBEsol": {"a_A": 3.492, "c_A": 4.359}, "LDA": {"a_A": 3.452, "c_A": 4.299}, "gap_eV": {"r²SCAN+rVV10": 1.86, "r²SCAN": 1.92, "PBEsol": 1.37, "LDA": 1.46, "HSE06": 3.07}, "last_filled_and_first_empty_levels'_shifts_from_the_wurtzite_phase_eV": {"HSE06": [0.2, 0.11]}}, "rock salt": {"search": "PET-MAD relaxed 171 starts, of which 171 kept this phase, and r²SCAN+rVV10 refined 18.", "r²SCAN+rVV10": {"a_A": 4.295, "volume_per_cation_site_A3": 19.81, "by_element": {"Zn": {"coordination": 5.7, "bond_A": 2.127, "bader_charge_e": 1.31}, "Mg": {"coordination": 5.9, "bond_A": 2.11, "bader_charge_e": 1.75}, "Y": {"coordination": 5.8, "bond_A": 2.224, "bader_charge_e": 2.16}, "O": {"coordination": 5.6, "bond_A": 2.129, "bader_charge_e": -1.47}}}, "r²SCAN": {"a_A": 4.308}, "PBEsol": {"a_A": 4.306}, "LDA": {"a_A": 4.254}, "gap_eV": {"r²SCAN+rVV10": 2.56, "r²SCAN": 2.56, "PBEsol": 1.86, "LDA": 2.07, "HSE06": 3.72}, "last_filled_and_first_empty_levels'_shifts_from_the_wurtzite_phase_eV": {"HSE06": [0.12, 0.68]}, "lowest_sites_found": [{"what": "cation vacancy", "bonded_sites": ["O", "O", "O", "O", "O", "O"], "nearest_dopant_A": 3.0, "nearest_vacancy_A": 5.3}, {"what": "cation vacancy", "bonded_sites": ["O", "O", "O", "O", "O", "O"], "nearest_dopant_A": 3.0, "nearest_vacancy_A": 5.3}]}, "zinc blende": {"search": "PET-MAD relaxed 171 starts, of which 171 kept this phase, and r²SCAN+rVV10 refined 5.", "r²SCAN+rVV10": {"a_A": 4.573, "volume_per_cation_site_A3": 23.91, "by_element": {"Zn": {"coordination": 4.0, "bond_A": 1.971, "bader_charge_e": 1.26}, "Mg": {"coordination": 4.0, "bond_A": 1.963, "bader_charge_e": 1.73}, "Y": {"coordination": 4.5, "bond_A": 2.197, "bader_charge_e": 2.17}, "O": {"coordination": 3.7, "bond_A": 1.979, "bader_charge_e": -1.44}}}, "r²SCAN": {"a_A": 4.588}, "PBEsol": {"a_A": 4.584}, "LDA": {"a_A": 4.527}, "gap_eV": {"r²SCAN+rVV10": 1.92, "r²SCAN": 1.95, "PBEsol": 1.38, "LDA": 1.49, "HSE06": 3.07}, "last_filled_and_first_empty_levels'_shifts_from_the_wurtzite_phase_eV": {"HSE06": [0.06, -0.04]}, "lowest_sites_found": [{"what": "cation vacancy", "bonded_sites": ["O", "O", "O", "O"], "nearest_dopant_A": 3.2, "nearest_vacancy_A": 3.2}, {"what": "cation vacancy", "bonded_sites": ["O", "O", "O", "O"], "nearest_dopant_A": 3.2, "nearest_vacancy_A": 3.2}]}}, "r²SCAN+rVV10_structure_of_the_wurtzite_phase": {"cell_A": [[9.797, 0.0, 0.0], [0.0, 11.313, 0.0], [0.0, 0.0, 10.331]], "fractional_positions": {"Zn": "0.9998 0.9883 0.9983; 0.1615 0.2310 0.0122; 0.0010 0.1607 0.2532; 0.0061 0.9978 0.4990; 0.1726 0.2569 0.5024; 0.0154 0.1620 0.7515; 0.1736 0.9218 0.2465; 0.0226 0.4973 0.5026; 0.0101 0.6734 0.7656; 0.1752 0.9205 0.7533; 0.3402 0.1625 0.2549; 0.5020 0.4075 0.2577; 0.5076 0.2420 0.4999; 0.5023 0.9021 0.2281; 0.5054 0.7535 0.4943; 0.5028 0.9165 0.7557; 0.8327 0.2426 0.0036; 0.6625 0.1629 0.2426; 0.6669 0.9939 0.4939; 0.8377 0.2378 0.4937; 0.6701 0.1566 0.7518; 0.8263 0.9230 0.2497; 0.6703 0.5039 0.4902; 0.8342 0.7510 0.5143; 0.6630 0.6712 0.7535; 0.8385 0.9198 0.7491", "Mg": "0.1746 0.4117 0.2142; 0.9768 0.4947 0.0161; 0.1795 0.7407 0.9889; 0.1692 0.7547 0.5111; 0.3338 0.9990 0.9976; 0.4926 0.2534 0.9898; 0.3389 0.9964 0.4922; 0.3386 0.1619 0.7445; 0.5126 0.4151 0.7279; 0.3366 0.6712 0.2611; 0.3389 0.4986 0.4839; 0.3453 0.6722 0.7339; 0.6650 0.9995 0.9939; 0.8225 0.4098 0.2598; 0.8147 0.7482 0.9892; 0.6623 0.6677 0.2517", "Y": "0.2284 0.4356 0.8208; 0.9965 0.6775 0.2461; 0.4898 0.5713 0.0238; 0.8496 0.4142 0.7359", "O": "0.9997 0.9932 0.1925; 0.1702 0.2358 0.2025; 0.0097 0.1641 0.4453; 0.1740 0.4157 0.4245; 0.0075 0.9974 0.6903; 0.1758 0.2603 0.7005; 0.9975 0.1545 0.9422; 0.1437 0.4035 0.0078; 0.9869 0.4955 0.2062; 0.1831 0.7541 0.1827; 0.0048 0.6679 0.4553; 0.1703 0.9136 0.4378; 0.0393 0.5089 0.7036; 0.1718 0.7544 0.6983; 0.9950 0.6644 0.9640; 0.1697 0.9102 0.9435; 0.3388 0.9990 0.1894; 0.4990 0.2485 0.1837; 0.3371 0.1651 0.4471; 0.5089 0.4096 0.4481; 0.3368 0.9988 0.6824; 0.5084 0.2446 0.6905; 0.3271 0.1643 0.9357; 0.4534 0.4071 0.9092; 0.3473 0.5071 0.2051; 0.4974 0.7342 0.1847; 0.3315 0.6713 0.4484; 0.5033 0.9150 0.4265; 0.3580 0.5091 0.6695; 0.5078 0.7569 0.6826; 0.3071 0.6280 0.9129; 0.4986 0.9317 0.9369; 0.6642 0.9989 0.1850; 0.8344 0.2454 0.1979; 0.6710 0.1610 0.4349; 0.8446 0.4142 0.4600; 0.6714 0.9949 0.6845; 0.8407 0.2295 0.6856; 0.6636 0.1678 0.9418; 0.8420 0.4000 0.9353; 0.6606 0.5008 0.2039; 0.8142 0.7587 0.1824; 0.6752 0.6703 0.4404; 0.8395 0.9126 0.4411; 0.6697 0.5080 0.6810; 0.8410 0.7476 0.7030; 0.6629 0.6537 0.9357; 0.8308 0.9147 0.9389"}}, "run_times": ["one phase's search with PET-MAD, and its r²SCAN+rVV10 relaxations in our DFT code, 6 runs (94 atoms): 440 to 1,724 s each on 8 vCPUs (AMD EPYC, Intel Xeon).", "one route's r²SCAN+rVV10 relaxations and elastic bands in our DFT code, with starts and steps from PET-MAD (94 atoms): 1,490 s on 8 vCPUs (Intel Xeon).", "r²SCAN+rVV10 single points in our DFT code, with a search for lower electronic states and Bader charges (94 atoms): 1,151 s on 8 vCPUs (Intel Xeon).", "the phases, bands and saddle relaxed again in r²SCAN, in our DFT code, with steps from PET-MAD (94 atoms): 936 s on 8 vCPUs (Intel Xeon).", "r²SCAN single points in our DFT code, with a search for lower electronic states (94 atoms): 340 s on 8 vCPUs (AMD EPYC).", "the phases, bands and saddle relaxed again in PBEsol, in our DFT code, with steps from PET-MAD (94 atoms): 754 s on 8 vCPUs (Intel Xeon).", "PBEsol single points in our DFT code, with a search for lower electronic states (94 atoms): 142 s on 8 vCPUs (Intel Xeon).", "the phases, bands and saddle relaxed again in LDA, in our DFT code, with steps from PET-MAD (94 atoms): 382 s on 8 vCPUs (Intel Xeon).", "LDA single points in our DFT code, with a search for lower electronic states (94 atoms): 76 s on 8 vCPUs (AMD EPYC).", "HSE06 single points in our DFT code, with a search for lower electronic states (94 atoms): 43 s on one H100."]}